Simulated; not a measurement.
{"formula": "HfTiZnAl", "space_group": "P4mm", "property": "plasma frequency and Fermi velocity", "method": {"name": "r²SCAN", "program": "The DFT code and BoltzTraP2 26.3.1", "known_error": "In our tests on 28 metals, its plasma frequencies missed the measured ones by 13% in the median and were mostly too high, most of all in the magnets Fe and FeSn, at 1.7 and 2.6 times the measured."}, "notes": ["BoltzTraP2 interpolated the bands from 276 irreducible k-points. The sums over the Fermi surface are at 300 K, without spin–orbit coupling. The plasma frequency is Drude's, unscreened. All electrons are taken to have one mean free path λ, which isn't calculated. Correlations that make electrons heavier are left out.", "These are the figures of the magnetic order that is given, and can change much with that order.", "The remaining notes are on the crystal's structure and ground state.", "r²SCAN can give a metal moments that are too large, or that the real one lacks, and can choose the wrong order."], "caution": "The crystal's structure or ground state is in some doubt; see the notes after the results.", "values": {"plasma_frequency_eV": 3.78, "rms_fermi_velocity_1e5_m_per_s": 4.02, "resistivity_times_mean_free_path_1e-16_ohm_m2": 14.5, "lowest_plasma_frequency_eV": 2.71, "highest_plasma_frequency_eV": 4.22, "resistivity_times_mean_free_path_along_best_axis_1e-16_ohm_m2": 12.1, "resistivity_times_mean_free_path_along_worst_axis_1e-16_ohm_m2": 24.6, "spin_polarisation_of_current_percent": 10}, "structure": {"cell": {"a": 2.929, "c": 7.931}, "sites": [["Hf", "1a", 0, 0, 0], ["Ti", "1a", 0, 0, 0.4914], ["Zn", "1b", 0.5, 0.5, 0.2555], ["Al", "1b", 0.5, 0.5, 0.7375]], "relaxed_in": "r²SCAN", "starting_structure": "a calculated one from the Alexandria database"}, "ground_state": {"method": "r²SCAN", "program": "dft", "energy_above_hull_meV_per_atom": 78, "magnetic_order": "ferromagnetic", "kind_of_order_is_decided_in_this_method": false}, "notes_on_the_results": {"notes": ["The plasma frequency is 4.22 eV in the ab plane and 2.71 along c, with a root mean square of 3.78.", "The resistivity times λ is 12.1 × 10⁻¹⁶ Ω m² in the ab plane and 24.6 along c, with a harmonic mean of 14.5.", "The mean plasma frequency is 2.80 eV for the majority spin and 2.54 eV for the minority spin, which add in squares. In these sums the two spins have 0.33 and 0.25 states per eV and atom, with root-mean-square velocities of 3.92 and 4.14 × 10⁵ m/s. With one relaxation time, the current's spin polarisation is 10%, in favour of the majority spin.", "The remaining notes are on the crystal's structure and ground state.", "The magnetic order is undecided, since the lowest states are too close to rank with confidence."]}, "run_times": {"this_property": ["r²SCAN single point with band energies, 3 runs (4 atoms, 3,072 k-points, spin-polarised): from 19 s (bands at 105 k-points) to 31 s (bands at 276 k-points) on 16 vCPUs (AMD EPYC), summing to 75 s.", "BoltzTraP2, band interpolation and Boltzmann transport, 2 runs (4 atoms): 11 s (8 bands, 105 irreducible k-points) and 13 s (10 bands, 276 irreducible k-points) on 4 vCPUs (AMD EPYC).", "Together these used 22 vCPU-minutes."]}}